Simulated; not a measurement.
{"what": "The passage of one CO molecule from the gas through graphene with a six-atom hole (one ring) whose 6 rim atoms each carry one H.", "series": ["Gases through graphene with a six-atom hole (one ring) whose 6 rim atoms each carry one H (the gas changes)", "CO through openings in graphene (the opening changes)", "CO through sheets with a six-atom hole (one ring) whose 6 rim atoms each carry one H (the sheet changes)"], "method": "Plane-wave PAW DFT in VASP 6.6.1, with Gaussian smearing of 0.05 eV, and a correction of the energy for the cell's dipole. Structures, and every value that names no other method, are from r²SCAN+rVV10 on a shifted 2×2 k-mesh, at its own lattice constant. Structures, paths and vibrations are on quicker settings (450 eV, coarser grids and softer datasets), and the values under energies are single points at 500 eV. At each minimum and top the next lower total moment was tried too. So was the next higher, if the free guest and the empty sheet have that much, if moments were opposed, or if the gap for turning a spin was under 1.2 eV. Where a low-lying state had two or more unpaired electrons on separate atoms, one start with those opposed was tried as well. The values of HSE06+D3(BJ), rev-vdW-DF2, RPBE+D3(0) are single points at those structures, from r²SCAN+rVV10's lowest spin state and any of another total within 0.4 eV, and not their own minima or saddles. D3 is added by the library dftd3, with no three-body term. Each value under energies includes the change that r²SCAN+rVV10 gave on a shifted 4×4 k-mesh. The periodic cell is neutral, with one guest, and the sheet free-standing, with no substrate or field. Spin is collinear, with no spin–orbit coupling. Energies are static, with no zero-point or thermal terms, except where they say so.", "search": "The learned potential PET-MAD-S 1.6 proposed the structures. It relaxed the gas from 36 random places and turns within the sheet, each at a fixed height and within 3.0 Å of the defect's middle, and from ten above it. From 2 of the lowest of those in which the gas and the sheet stayed whole, it pulled the gas out to both sides, which gave 2 whole ways through. r²SCAN+rVV10 followed the lowest from end to end, by our own optimiser: each image was relaxed across the path, with a spring to its proposed place, and the saddles of any highest humps were then converged with no spring. A saddle's order was tested only in the gas's own vibrations. Minima were relaxed in r²SCAN+rVV10 with every atom free and the cell fixed. No way was tried on which the gas comes out in pieces or changes atoms with the sheet, and reactions weren't searched for, so a lower route or minimum may exist.", "lab_check": "This kind missed four of its five marks against measurements, in r²SCAN+rVV10, one of them only for want of two rates. The barriers out of bilayer silica's cage for Ar, Kr and Xe are 1% under, 11% over and 22% over those that we infer from release temperatures on Ru (Zhong et al., Adv. Funct. Mater. 29, 1806583), so their rise from Ar to Xe is 57% too steep. Ten wells on graphene are 19% deeper in all than values scaled from graphite's, and neon's twice as deep. Three wells' heights are within 4%. Of twelve measured limits on rates through perfect sheets, ten are met, and for two we have no rate. We found no measured barrier for a known vacancy, boundary or hole, so those are unchecked.", "known_errors": "The search can miss a lower path or minimum. Eight random cases were searched again, harder and from another seed: seven gave the same within 2 meV, and one a top 16% higher. In cells 1.8 times as large, three cases on graphene and h-BN had tops and wells within 7%. The other functionals are at the main one's lattice constant, so part of their spread is strain. In graphene and h-BN, RPBE gains about 0.8 eV for each Å by which the sheet's bonds lengthen in all, which can be most of a low barrier, and rev-vdW-DF2 a third of that. On the chalcogenides that turns the relaxations' noise into up to 0.01 eV, or all of helium's well. ", "definitions": "Energies count from the free, relaxed gas and the empty sheet, unless they say otherwise. The path runs from above the sheet to below it. A height is that of the gas's centre of mass over the sheet's middle plane, as that lies about the opening. A well is a minimum in which the gas is whole, and none of its atoms lies within 1.2 times their covalent radii's sum of one of the sheet's. A minimum that fails that test counts as bonded, but for a noble gas's. The energy that is simply called the well's is that of the lowest before the path's first hump, or where the faces are alike, of any deeper one after its last, whose mirror image would come first. One within the opening is any between the first and last humps, and can lie outside the sheet. The contacts are the shortest, and the tightest for the atoms' covalent radii, and needn't be whole shells. An element's widening is the mean move, away from the gas and within the sheet's plane, of its atom that is nearest to the gas and any up to 0.3 Å further. A tilt is the angle of the line from its O to its C from the upward normal.", "empty_sheet": {"cell": "C66H6", "lattice_constant_A": 2.456, "faces_are_alike": true, "widest_straight_channel_radius_to_the_nuclei_A": 1.81, "buckling_A": 0.01, "cell_moment_muB": 0, "about": "It was relaxed from the lowest form that an earlier search, in our DFT code, had found from starts near the plain cut. One whose atoms have hopped to other sites could be lower.", "largest_move_as_the_opening_relaxed_A": 0.12}, "free_gas": {"bonds_A": ["O–C 1.135"], "moment_muB": 0}, "energies": {"top_over_the_free_gas_eV": {"r²SCAN+rVV10": 1.66, "HSE06+D3(BJ)": 1.81, "rev-vdW-DF2": 1.65, "RPBE+D3(0)": 1.53}, "well_over_the_free_gas_eV": {"r²SCAN+rVV10": -0.195, "HSE06+D3(BJ)": -0.195, "rev-vdW-DF2": -0.173, "RPBE+D3(0)": -0.198}, "top_over_the_well_eV": {"r²SCAN+rVV10": 1.85, "HSE06+D3(BJ)": 2.0, "rev-vdW-DF2": 1.83, "RPBE+D3(0)": 1.72}}, "agreement": {"top_over_the_free_gas": "The 4 functionals span 0.28 eV (17% of r²SCAN+rVV10's value), and agree on the sign.", "well_over_the_free_gas": "The 4 functionals span 0.025 eV (13% of r²SCAN+rVV10's value), and agree on the sign."}, "the_gas's_vibrations_per_cm": {"about": "Harmonic, with the sheet held still, and negative where imaginary. Those under about 100 are within the noise.", "free": [2191], "at_the_top": [175, 181, 252, 283, 2105], "along_the_path": -124}, "what_zero_point_energy_would_add_to_the_top_eV": 0.05, "rates": {"about": "Passages a second through one opening, from the gas at 1 bar, by harmonic transition-state theory with no tunnelling: the prefactor times exp(−top/kT). The prefactor has the ideal gas's free energy, and its vibrations and zero-point energy, free and at the top, with the sheet held still and soft or imaginary modes taken as at least 50 cm⁻¹. It counts one saddle, however many alike there are, and assumes that the opening is empty, so it's rough, by a factor of ten or more. A method whose rate would exceed that at which the gas arrives at the channel is left out.", "at_25_C": {"the_gas's_entropy_J_per_mol_K": 198, "log10_of_arrivals_per_s": 8.5, "log10_of_the_prefactor_per_s": 3.9, "log10_of_the_rate_per_s": {"r²SCAN+rVV10": -24.2, "HSE06+D3(BJ)": -26.7, "rev-vdW-DF2": -24.0, "RPBE+D3(0)": -22.0}, "spread_in_decades": 4.7}, "at_400_C": {"the_gas's_entropy_J_per_mol_K": 222, "log10_of_arrivals_per_s": 8.3, "log10_of_the_prefactor_per_s": 4.5, "log10_of_the_rate_per_s": {"r²SCAN+rVV10": -8.0, "HSE06+D3(BJ)": -9.1, "rev-vdW-DF2": -7.9, "RPBE+D3(0)": -7.0}, "spread_in_decades": 2.1}}, "well_before_the_top": {"height_A": 2.77, "from_the_axis_A": 0.68, "tilt_degrees": 154, "own_bonds_A": ["O–C 1.134"], "closest_contacts_A": ["C to H 2.79", "C to H 2.80", "C to H 2.87", "C to H 2.89", "C to H 2.98", "C to C 3.43"], "bader_charge_e": 0.0, "largest_move_of_a_sheet_atom_A": 0.19, "cell_moment_muB": 0}, "top_of_the_path": {"height_A": 0.02, "from_the_axis_A": 0.07, "tilt_degrees": 152, "own_bonds_A": ["O–C 1.142"], "closest_contacts_A": ["C to H 2.10", "C to H 2.10", "O to H 2.02", "O to H 2.03", "C to H 2.20", "C to H 2.20"], "bader_charge_e": -0.03, "widening_A": {"H": 0.1}, "largest_move_of_a_sheet_atom_A": 1.14, "cell_moment_muB": 0, "energy_of_deforming_the_sheet_alone_eV": 0.59}, "path": {"about": "In r²SCAN+rVV10 on the quicker settings and the coarser mesh, with the smearing's entropy. Here energies count from the first image, in which the gas is already near the sheet, at about -0.11 eV from the free gas. The images include the saddles that were climbed. The others are only roughly relaxed, on springs, and can lie a few per cent over those. Of two humps that mirror each other only one was climbed.", "images_height_A": [3.41, 2.88, 2.39, 2.01, 1.5, 0.99, 0.49, 0.02, -0.37, -0.88, -1.37, -1.87, -2.34, -2.85, -3.39], "images_eV": [0.0, -0.05, -0.04, 0.07, 0.44, 0.95, 1.5, 1.75, 1.52, 0.92, 0.34, 0.03, -0.05, -0.02, 0.02], "images_tilt_degrees": [122, 123, 123, 152, 162, 166, 161, 152, 148, 147, 131, 118, 114, 104, 102], "saddles": [{"height_A": 0.02, "eV": 1.75}]}, "structures": {"about": "Cartesian positions in Å, from r²SCAN+rVV10, of the guest and then of 24 of the sheet's atoms about its way.", "cell": [[14.737, 0.0, 0.0], [-7.368, 12.762, 0.0], [0.0, 0.0, 14.0]], "empty": ["C -1.22 3.56 0.00", "C 0.00 2.89 0.00", "C 2.47 -2.83 0.00", "C 2.50 -1.45 0.00", "C 2.50 1.45 0.00", "C 3.69 0.72 0.00", "C 1.22 3.56 0.00", "C 2.47 2.83 0.00", "C 3.69 -0.72 0.00", "C -3.69 0.72 0.00", "C -2.47 -2.83 0.00", "C -1.22 -3.56 0.00", "C -3.69 -0.72 0.00", "C -2.50 -1.45 0.00", "C -2.50 1.45 0.00", "C -2.47 2.83 0.00", "C 0.00 -2.89 0.00", "C 1.22 -3.56 0.00", "H -1.57 -0.91 0.00", "H -1.57 0.91 0.00", "H 0.00 1.81 0.00", "H 1.57 0.91 0.00", "H 1.57 -0.91 0.00", "H 0.00 -1.81 0.00"], "well_before_the_top": ["O 0.37 0.81 3.20", "C 0.16 0.36 2.18", "C -1.22 3.56 -0.08", "C 0.00 2.89 -0.13", "C 2.47 -2.83 0.03", "C 2.50 -1.45 0.00", "C 2.51 1.45 -0.12", "C 3.69 0.72 -0.06", "C 1.22 3.56 -0.10", "C 2.47 2.83 -0.10", "C 3.69 -0.72 -0.03", "C -3.69 0.72 0.02", "C -2.47 -2.83 0.08", "C -1.22 -3.55 0.09", "C -3.69 -0.72 0.05", "C -2.50 -1.45 0.09", "C -2.50 1.45 -0.02", "C -2.47 2.83 -0.04", "C 0.00 -2.89 0.09", "C 1.22 -3.55 0.06", "H -1.57 -0.91 0.12", "H -1.57 0.91 -0.04", "H 0.00 1.82 -0.19", "H 1.57 0.91 -0.17", "H 1.57 -0.91 -0.01", "H 0.00 -1.81 0.13"], "top_of_the_path": ["O 0.00 0.17 0.48", "C 0.00 -0.37 -0.53", "C -1.23 3.57 -0.53", "C 0.00 2.94 -0.72", "C 2.49 -2.84 0.44", "C 2.56 -1.44 0.45", "C 2.55 1.44 -0.39", "C 3.70 0.72 -0.09", "C 1.23 3.57 -0.53", "C 2.49 2.84 -0.41", "C 3.70 -0.72 0.12", "C -3.70 0.72 -0.10", "C -2.49 -2.84 0.44", "C -1.23 -3.57 0.55", "C -3.70 -0.72 0.12", "C -2.56 -1.44 0.45", "C -2.55 1.44 -0.39", "C -2.49 2.84 -0.42", "C 0.00 -2.95 0.78", "C 1.23 -3.57 0.55", "H -1.70 -0.89 0.77", "H -1.67 0.89 -0.64", "H 0.00 1.90 -0.99", "H 1.67 0.89 -0.63", "H 1.70 -0.89 0.77", "H 0.00 -1.94 1.13"]}, "run_times": ["r²SCAN+rVV10 relaxations of the perfect sheet's unit in VASP, at eight lattice constants (2 atoms): 292 s on 8 vCPUs (AMD EPYC).", "r²SCAN+rVV10 relaxation in VASP, with any trials of other spin states, 5 runs (72 to 74 atoms): 500 to 4,506 s each on 16 vCPUs (AMD EPYC).", "r²SCAN+rVV10 relaxation in VASP, with any trials of other spin states (2 atoms): 258 s on 8 vCPUs (AMD EPYC).", "a search for resting places and paths, by the learned potential PET-MAD-S 1.6 (74 atoms): 625 s on 8 vCPUs (AMD EPYC).", "r²SCAN+rVV10 relaxation of one image across its path, in VASP, 15 runs (74 atoms): 278 to 1,596 s each on 16 vCPUs (AMD EPYC, Intel Xeon).", "r²SCAN+rVV10 search for a saddle in VASP, with the guest's vibrations and any trials of other spin states there (74 atoms): 1,653 s on 16 vCPUs (Intel Xeon).", "single points in VASP, with any trials of other spin states, by r²SCAN+rVV10, rev-vdW-DF2, RPBE+D3(0), 3 runs (72 to 74 atoms): 2,180 to 4,459 s each on 16 vCPUs (AMD EPYC, Intel Xeon).", "single points in VASP, with any trials of other spin states, by r²SCAN+rVV10, HSE06+D3(BJ), 3 runs (72 to 74 atoms): 1,112 to 1,942 s each on 32 vCPUs (AMD EPYC).", "single points in VASP, with any trials of other spin states, by r²SCAN+rVV10 (72 atoms): 670 s on 16 vCPUs (AMD EPYC).", "the guest's vibrations by finite differences, in r²SCAN+rVV10, in VASP (2 atoms): 657 s on 8 vCPUs (AMD EPYC).", "single points in VASP, with any trials of other spin states, by r²SCAN+rVV10, rev-vdW-DF2, RPBE+D3(0) (2 atoms): 171 s on 8 vCPUs (Intel Xeon).", "single points in VASP, with any trials of other spin states, by r²SCAN+rVV10, HSE06+D3(BJ) (2 atoms): 110 s on 8 vCPUs (Intel Xeon).", "single points in VASP, with any trials of other spin states, by r²SCAN+rVV10 (2 atoms): 113 s on 8 vCPUs (AMD EPYC)."]}